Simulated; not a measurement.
{"formula": "SrCoO3", "space_group": "C222_1", "property": "magnetic ordering temperature, exchange couplings and magnons", "method": {"name": "r²SCAN+U (U = 2.3 eV on Co) fit to collinear orders' energies, with a classical Monte Carlo", "program": "The DFT code and UppASD 6.0.2", "known_error": "On oxides and fluorides with a U it was mostly too low, and came within a quarter of the measured ordering temperature for 7 of 9 in our first test but only 1 of 11 in a second, where it gave 0.1 to 2 times the measured one, and it was far too high for a ferromagnetic iodide."}, "notes": ["The couplings are from the energies of collinear orders, with the relaxed crystal held. 20 runs were made, in cells of up to 40 atoms. The k-meshes have 24 to 48 points.", "The magnons are from linear spin-wave theory without anisotropy.", "The Curie–Weiss temperature is much rougher than an ordering temperature, and can have the wrong sign where couplings compete.", "A coupling's neighbours are the number of such pairs that an atom of its first site has, on average.", "With the same couplings, quantum spins S would have mean-field and Curie–Weiss temperatures (S + 1)/S times as large as these classical ones.", "With a U the couplings and magnons may still be too strong. Classical spins order too low, which can hide that in the temperature.", "The remaining notes are on the crystal's structure and ground state.", "In our tests on oxides, the gap in r²SCAN with a U missed measured ones by 0.5 eV on average, and was about as often too wide as too narrow.", "r²SCAN+U can choose the wrong magnetic order, or give one to a crystal that really has none."], "caution": "The crystal's structure or ground state is in some doubt; see the notes after the results.", "structure": {"cell": {"a": 5.452, "b": 9.316, "c": 8.989}, "sites": [["Sr", "4a", 0.0226, 0, 0], ["Sr", "4b", 0, 0.3355, 0.25], ["Co", "8c", 0.0158, 0.3342, 0.8874], ["O", "4a", 0.5527, 0, 0], ["O", "4b", 0, 0.8161, 0.25], ["O", "8c", 0.1917, 0.2461, 0.4836], ["O", "8c", 0.2251, 0.4085, 0.7372]], "relaxed_in": "r²SCAN+U (U = 2.3 eV on Co)", "starting_structure": "a calculated one from the Open Quantum Materials Database"}, "values": {"neel_temperature_K": 34, "mean_field_temperature_K": 56, "curie_weiss_temperature_K": 30, "model_keeps_the_order": true, "magnon_bandwidth_meV": 54, "fastest_magnon_speed_km_per_s": 4.3, "mean_spins_with_what_they_induce_μB": {"Co": 1.0}, "chief_couplings": [{"pair": "Co–Co", "distance_Å": 2.48, "neighbours": 1, "spins": "opposed", "J_meV": -2.63}, {"pair": "Co–Co", "distance_Å": 3.69, "neighbours": 1, "spins": "parallel", "J_meV": 6.16}, {"pair": "Co–Co", "distance_Å": 3.74, "neighbours": 2, "spins": "parallel", "J_meV": 2.85}, {"pair": "Co–Co", "distance_Å": 5.4, "neighbours": 2, "spins": "parallel", "J_meV": -0.23}, {"pair": "Co–Co", "distance_Å": 5.4, "neighbours": 2, "spins": "opposed", "J_meV": -0.11}, {"pair": "Co–Co", "distance_Å": 5.4, "neighbours": 2, "spins": "parallel", "J_meV": -0.08}, {"pair": "Co–Co", "distance_Å": 5.45, "neighbours": 2, "spins": "opposed", "J_meV": -0.18}, {"pair": "Co–Co", "distance_Å": 5.45, "neighbours": 2, "spins": "parallel", "J_meV": -0.05}, {"pair": "Co–Co", "distance_Å": 5.57, "neighbours": 2, "spins": "opposed", "J_meV": -0.18}, {"pair": "Co–Co", "distance_Å": 5.83, "neighbours": 1, "spins": "opposed", "J_meV": -0.35}, {"pair": "Co–Co", "distance_Å": 5.86, "neighbours": 2, "spins": "opposed", "J_meV": 0.17}, {"pair": "Co–Co", "distance_Å": 6.52, "neighbours": 1, "spins": "opposed", "J_meV": 0.18}, {"pair": "Co–Co", "distance_Å": 6.55, "neighbours": 1, "spins": "parallel", "J_meV": -0.01}]}, "ground_state": {"method": "r²SCAN+U", "program": "dft", "energy_above_hull_meV_per_atom": 39, "magnetic_order": "antiferromagnetic"}, "notes_on_the_results": {"notes": ["They are fitted to E = −Σ J e·e over pairs of unit vectors, so a positive J favours parallel spins. There are 13 couplings, out to 6.5 Å, which take in those of longer bonds. The fit has no separate term for 2 bonds within that reach, the shortest at 6.02 Å, so their couplings are either missing or taken in by others. The fit misses the energies by 0.00 meV per spin, where those energies span 14 meV per spin.", "All of one atom's couplings add up to: Co +14.6 meV. In such a sum each counts as positive where it favours this order. In the model, parallel spins lie 3.4 meV per spin above this order, with the structure held.", "In the model this order is stable against every small turn, so no spiral, canting or other order lies lower.", "The remaining notes are on the crystal's structure and ground state.", "Another structure of this formula, one built by analogy with a form of BaSr₃Co₄O₁₂, in space group Pnma, lies 36 meV per atom below the crystal."]}, "run_times": {"this_property": ["r²SCAN+U single point, 4 runs (20 atoms, 48 k-points, spin-polarised): 56 to 78 s each on 4 vCPUs (Intel Xeon), summing to 4.5 min.", "r²SCAN+U single point, 16 runs (40 atoms, 24 k-points, spin-polarised): 18 to 65 s each on 16 vCPUs, summing to 8.3 min.", "UppASD, classical Heisenberg Monte Carlo temperature scan with the model's ground state and spin waves (4 spins and 42 couplings per cell, supercells of some thousands of spins): 16 s on 16 vCPUs (Intel Xeon).", "Together these used 2.6 vCPU-hours."]}}